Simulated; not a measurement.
{"formula": "Nb3WCr8", "space_group": "P3m1", "property": "Bader charges", "method": {"name": "r²SCAN, with Bader's analysis of the density", "program": "our DFT code", "known_error": "In our tests on over 100 crystals, our DFT code's and VASP's mean charges of an element differed by 0.01 e in the median, and by about 0.3 e at most, in perchlorates, where our DFT code's match a calculation with all the electrons."}, "notes": ["Sites are numbered by element in the order of the structure's list, and are given only where an element's atoms differ by 0.05 e or more.", "A Bader charge is not an oxidation state: in a salt it's usually smaller, and in an alloy it also counts how the atoms share the space.", "Our own script averages the atoms' charges, and gives any maximum of the density on a bond between two like atoms of a non-metal or metalloid to those atoms.", "Electrons between the atoms, as in an electride, count as an atom's unless the density has a maximum there.", "The values leave out spin–orbit coupling.", "The remaining notes are on the crystal's structure and ground state.", "r²SCAN puts the magnetic metals Cr, Fe and Co too low in energy beside many of their compounds, so one that has been made can seem unstable, most of all where that element is among its competing phases."], "caution": "The crystal's structure or ground state is in some doubt; see the notes after the results.", "structure": {"cell": {"a": 4.863, "c": 7.98}, "sites": [["Nb", "1a", 0, 0, 0], ["Nb", "1a", 0, 0, 0.3823], ["Nb", "1b", "1/3", "2/3", 0.5055], ["W", "1b", "1/3", "2/3", 0.8858], ["Cr", "1c", "2/3", "1/3", 0.4448], ["Cr", "1c", "2/3", "1/3", 0.9412], ["Cr", "3d", 0.4965, 0.5035, 0.1908], ["Cr", "3d", 0.8367, 0.1633, 0.6957]], "relaxed_in": "r²SCAN", "starting_structure": "a calculated one from the Alexandria database"}, "values": {"mean_charges_e": {"Nb": 0.84, "W": -0.37, "Cr": -0.27}, "charges_of_unlike_sites_e": {"Nb1": 0.91, "Nb2": 0.79, "Nb3": 0.81, "Cr1": -0.4, "Cr2": -0.19, "Cr3": -0.3, "Cr4": -0.22}, "mean_basin_volumes_Å3": {"Nb": 14.5, "W": 18.6, "Cr": 12.7}}, "ground_state": {"method": "r²SCAN", "program": "our DFT code", "energy_above_hull_meV_per_atom": 210, "magnetic_order": "antiferromagnetic", "kind_of_order_is_decided_in_this_method": false}, "notes_on_the_results": {"notes": ["The remaining notes are on the crystal's structure and ground state.", "The magnetic order is undecided, since the lowest states are too close to rank with confidence. DFT often gives a metal weak moments that the real one lacks, so this one's may not be real."]}, "run_times": {"this_property": ["Our DFT code, r²SCAN single point with Bader charges (24 atoms, 400 k-points, spin-polarised): 10 min on 16 vCPUs (AMD EPYC)."]}}